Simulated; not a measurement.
{"formula": "BaF3", "space_group": "Pmmn", "property": "band gap and magnetic moments under pressure", "method": {"name": "r²SCAN, from cells of slightly less and more volume with the shape and atoms relaxed, at 0 K", "program": "dft", "known_error": "In our tests of r²SCAN on nine mostly stiff crystals without moments, the gap's dE/d ln V was on average 1.0 eV from the measured one and its dE/dP 7 meV per GPa, though a soft crystal's error per GPa can be many times that, and those tests say nothing of a magnet's slopes."}, "notes": ["The remaining notes are on the crystal's structure and ground state.", "Where the moments lie on non-metals, the gap in r²SCAN can be far narrower than a hybrid functional's.", "r²SCAN can choose the wrong magnetic order, or give one to a crystal that really has none."], "caution": "Some of these results are doubtful; see the notes after them.", "structure": {"origin_choice": 2, "cell": {"a": 4.476, "b": 4.6, "c": 6.48}, "sites": [["Ba", "2a", 0.25, 0.25, 0.219], ["F", "2b", 0.25, 0.75, 0.0276], ["F", "4e", 0.25, 0.0398, 0.6299]], "relaxed_in": "r²SCAN", "starting_structure": "a calculated one from the Alexandria database"}, "values": {"gap_slope_with_pressure_meV_per_GPa": -15.4, "gap_slope_with_log_volume_eV": 0.89, "least_direct_gap_slope_with_log_volume_eV": 0.71, "log_moment_slope_with_log_volume": 0.1, "hydrostatic_bulk_modulus_GPa": 57.7}, "ground_state": {"method": "r²SCAN", "program": "dft", "energy_above_hull_meV_per_atom": 13, "band_gap_eV": 1.88, "magnetic_order": "antiferromagnetic"}, "notes_on_the_results": {"notes": ["With 2% less and more volume (steps of 0.02 in ln V), and the shape and atoms relaxed, in the same magnetic order, the pressure changes by +1.20 and −1.10 GPa, which is a bulk modulus of 57.7 GPa. Each 1% of volume changes a by 0.25%, b by 0.17% and c by 0.58%.", "The r²SCAN gap changes by −20 meV when squeezed and by +16 meV when stretched, so dE/d ln V is 0.89 eV and dE/dP is −15.4 meV per GPa.", "The least direct gap changes by −16 meV when squeezed and by +12 meV when stretched, so its dE/d ln V is 0.71 eV and its dE/dP is −12.3 meV per GPa.", "The integral of the spin density's size, which is 0.26 μB per atom, changes by −0.20% when squeezed and by +0.19% when stretched, so d ln m/d ln V is 0.10.", "A slope of under 1 eV in the volume is within the method's error, so even its sign is unsure."]}, "run_times": {"this_property": ["r²SCAN relaxation in a fixed cell, 9 runs (16 atoms, 150 k-points, spin-polarised): from 12 s (1 step) to 23 s (5 steps) on 16 vCPUs (AMD EPYC), summing to 2.6 min.", "r²SCAN single point with band energies, 3 runs (16 atoms, 150 k-points, bands at 69 k-points, spin-polarised): 20 to 24 s each on 16 vCPUs (AMD EPYC), summing to 67 s.", "Together these used 59 vCPU-minutes."]}}